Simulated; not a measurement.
{"film": "amorphous Ga₂O₃", "defect": "two H in an oxygen vacancy", "method": "Plane-wave PAW DFT in VASP 6.6.1, with the potentials In_d, Ga_d_GW, Zn, O and H, at 450 eV, in a periodic amorphous cell of about 72 metal atoms, made self-consistent at the one k-point (¼, ¼, ¼). Each run begins with a rough one in PBEsol, which in a charged cell gives a BRMIX warning, as it starts from neutral atoms. Every run is a single point at a structure that r²SCAN relaxed in our DFT code, in a cell that a learned potential had quenched. A defect's structure is a minimum from a search about one site. It needn't be the lowest there, nor its charge the stable one. The cell has one defect for about 100 O, and a uniform background cancels any charge. Its O are matched to the perfect film's by the least movement, which also names any vacant site, and a distance from the defect is from the nearest of that site and its H. r²SCAN and LAK are meta-GGAs, and HSE06 is a screened hybrid. A shift is a core electron's binding energy, as XPS sees it, less its element's mean in the perfect cell. An initial-state shift has no hole, and is that of the depth of r²SCAN's 1s level, for the metals too. A shift with the hole comes from the cost in total energy of taking an electron from one atom's O 1s, In 3d, Ga 2p or Zn 2p shell and out of the cell, while the valence electrons relax, without spin, and the atoms and the other core electrons are held. That cost less the 1s level's depth is set against its mean over eight O, or two atoms of that metal, drawn at random from the perfect cell, and the difference is added to the initial-state shift. A defect's cell is aligned with the perfect one on the levels of the half of the atoms that lie furthest from the defect. The atoms described are any hydroxyl's O, the nearest metal to any H on metal and, where electrons are trapped, the nearby metal or pair of metals whose spheres gain most s electrons in r²SCAN. Beside an H, those must also match the metals that hold the electrons in our DFT code. If that leaves no O or no metal, the most changed one is added, which is that within 4 Å whose 1s level the defect moves most, up or down. In, Ga and Zn count as bonded to O within 2.65, 2.35 and 2.5 Å, and to H within 2.45, 2.2 and 2.25, and H to O within 1.3.", "film's_making": "The film is modelled by 8 cubic, periodic and stoichiometric cells of 180 atoms, with no surface and no hydrogen of their own. A learned potential cooled each from a melt, at 10 K/ps from 1,900 to 700 K, at no pressure. r²SCAN relaxed the cells to zero pressure, though a cube keeps a shear stress of about 1 GPa, and aged them: it put a vacancy (neutral, and +2) or a proton at each O, or a hydride beside each metal atom, relaxed, undid that and relaxed again, and kept any form that was over 0.04 eV lower with no O–O or metal–metal bond. A wider search can still find lower ones. A sputtered or ALD film isn't made so, and its structure may differ.", "known_errors": "An initial-state shift can have the wrong sign beside a defect: in our first 450 or so defects, r²SCAN's hole added 0.4 to 1.0 eV at a hydroxyl, and took 0.3 to 1.0 eV from a metal with trapped electrons, 0.2 ± 0.1 from a hydride's metal and 0.1 ± 0.2 from an O beside a vacancy. Beside a charged defect that was alone, with no free carriers, the shifts would be roughly 0.2 eV higher for each positive charge and lower for each negative one, which can be 100% of them, and that isn't added. The few drawn atoms leave the zero of the shifts with a hole unsure by about 0.04 eV, or 8% of a shift of 0.5 eV. In five defects' cells, a cutoff of 600 eV or four k-points moved r²SCAN's shifts by at most 0.01 eV, or 2% of their mean size. Between gases, such shifts were within about 5% of those of PySCF with all electrons, though each metal had only two or three gases. No larger cell was tried, and no second code has repeated a film.", "lab_check": "Against hydroxyls' measured O 1s shifts in eight crystalline hydroxides and oxyhydroxides, r²SCAN's were 14% (0.16 eV) off on average, mostly too small, which passes our bar of 25%. LAK's and HSE06's were 12% off. In amorphous InGaZnO₄, ZnGa₂O₄ and ZnAl₂O₄, seven separations of O 1s from a metal's line, less the same in that metal's own oxide, were 92% (0.23 eV) off in r²SCAN, which misses that bar, though the sources themselves scatter by 0.1 to 0.3 eV. The shifts of metal–metal bonds in GaSe and InSe had the right sign and were 33% too small, but are too few for a test. No shift at a vacancy or a hydride was checked.", "series": "XPS shifts: pairs of H in oxygen vacancies in amorphous Ga₂O₃", "cell": {"name": "cell 6, site 126", "atoms_with_no_defect": "Ga72 O108", "side_Å": 12.91, "film's_density_g/cm³": 5.26}, "charge": "0", "hydrogen_is": "two H on metals", "metals_about_the_vacant_site_in_the_perfect_film": "Ga3", "atoms_within_4_Å_of_the_defect_or_described_below,_by_their_numbers_in_this_cell,_xyz_in_Å": "the vacant site: 0.52 0.63 -0.03; H 179: 0.00 0.00 0.00; H 180: 1.91 0.90 0.56; Ga 49: 0.55 0.21 1.49; Ga 45: 1.84 1.95 -0.67; Ga 52: 0.06 -0.82 -1.53; O 118: 1.32 0.45 -1.99; O 168: -1.78 -0.60 -1.15; O 78: -1.38 0.31 1.90; O 136: 1.10 1.53 2.72; Ga 60: -2.41 0.36 0.35; O 123: 3.78 1.89 -0.71; O 122: 0.99 3.31 0.57; O 124: 1.10 -2.23 -0.89; O 133: 1.10 -1.48 1.95; O 131: 4.58 0.06 1.28; Ga 1: 4.69 1.98 0.95; O 148: -2.32 2.08 -0.36; Ga 30: 0.56 -2.97 0.85; O 103: -1.36 -2.75 0.76; O 163: 1.42 2.95 -2.15; Ga 28: 0.50 3.31 2.38; O 138: 3.98 -1.14 -1.17; Ga 41: 4.47 0.54 -1.78; O 151: -0.29 -1.66 -3.24; O 107: 4.59 1.97 2.85; Ga 22: 1.30 1.19 -3.69; Ga 13: 4.84 -1.51 0.43; O 140: 4.25 3.82 1.21", "atoms": [{"line": "O 1s of atom 118", "is": "the most changed O within 4 Å", "neighbours_(and_how_many_O_each_metal_has)": "Ga at 1.85 Å (4 O), Ga at 1.85 Å (5 O), Ga at 2.06 Å (4 O)", "from_the_defect_Å": 2.12, "in_the_perfect_film": "Ga at 1.81 Å (4 O), Ga at 1.86 Å (5 O), Ga at 2.15 Å (5 O)", "moved_from_there_Å": 0.34, "initial-state_shift_in_r²SCAN_eV": -0.06, "of_which_the_change_from_the_perfect_film_eV": 0.49, "shift_with_the_hole_eV": {"r²SCAN": -0.23, "LAK": -0.23, "HSE06": -0.23}}, {"line": "Ga 2p of atom 49", "is": "the nearest metal to an H on metal", "neighbours": "O at 1.84, 1.88 and 1.98 Å; H at 1.61 and 1.78 Å; nearest metal Ga at 3.06 Å", "from_the_defect_Å": 1.58, "in_the_perfect_film": "O at 1.79, 1.82, 1.85 and 1.89 Å; nearest metal Ga at 3.03 Å", "moved_from_there_Å": 0.24, "initial-state_shift_in_r²SCAN_eV": 0.15, "of_which_the_change_from_the_perfect_film_eV": 0.26, "shift_with_the_hole_eV": {"r²SCAN": -0.14, "LAK": -0.16, "HSE06": -0.11}}, {"line": "Ga 2p of atom 45", "is": "the nearest metal to an H on metal", "neighbours": "O at 1.83, 1.94, 2.03 and 2.06 Å; H at 1.62 Å; nearest metal Ga at 3.06 Å", "from_the_defect_Å": 1.62, "in_the_perfect_film": "O at 1.82, 1.86, 1.92, 2.02 and 2.15 Å; nearest metal Ga at 3.06 Å", "moved_from_there_Å": 0.23, "initial-state_shift_in_r²SCAN_eV": -0.03, "of_which_the_change_from_the_perfect_film_eV": 0.26, "shift_with_the_hole_eV": {"r²SCAN": -0.21, "LAK": -0.21, "HSE06": -0.2}}], "other_atoms_within_4_Å": {"columns": "the atom (and its neighbours), its distance from the defect in Å, its initial-state shift in r²SCAN, and the change in that from the perfect film, in eV", "rows": ["Ga 52 (4 O and 1 H, was 5 O) 1.74 0.08 0.21", "O 168 (Ga3) 2.20 0.30 -0.02", "O 78 (Ga3) 2.37 0.15 -0.23", "O 136 (Ga3) 2.40 0.10 -0.26", "Ga 60 (4 O) 2.46 0.24 0.00", "O 123 (Ga3) 2.46 0.05 -0.17", "O 122 (Ga3) 2.58 0.08 0.03", "O 124 (Ga3) 2.65 0.41 0.09", "O 133 (Ga3) 2.69 -0.03 -0.09", "O 131 (Ga3) 2.89 -0.30 -0.02", "Ga 1 (5 O) 3.02 -0.25 -0.10", "O 148 (Ga3) 3.13 0.22 0.04", "Ga 30 (5 O) 3.14 -0.10 0.00", "O 103 (Ga3) 3.16 0.42 0.04", "O 163 (Ga3, was Ga2) 3.27 -0.61 0.13", "Ga 28 (4 O) 3.34 0.14 -0.08", "O 138 (Ga3) 3.38 0.25 0.12", "Ga 41 (4 O) 3.49 -0.19 0.00", "O 151 (Ga3) 3.65 0.33 0.20", "O 107 (Ga3) 3.69 -0.81 -0.03", "Ga 22 (5 O, was 4 O) 3.78 0.15 0.24", "Ga 13 (4 O) 3.80 -0.07 0.03", "O 140 (Ga3) 3.80 -0.30 0.00"]}, "initial-state_shifts_in_r²SCAN_of_the_cell's_107_O": {"mean_change_from_the_perfect_film_of_the_16_within_4_Å_eV": 0.02, "greatest_eV": {"here": 1.2, "at_the_same_sites_in_the_perfect_film": 1.18}, "number_over_+0.8_eV": {"here": 2, "at_the_same_sites_in_the_perfect_film": 2}}, "mean_seconds_for_one_hole_on_16_vCPUs,_with_the_last_two_starting_from_r²SCAN's_orbitals": {"the start in PBEsol": 282, "r²SCAN": 367, "LAK": 391, "HSE06": 2952}, "run_times": ["r²SCAN ground state, with core levels and field gradients, in VASP, 2 runs (180 to 181 atoms): 647 to 659 s each on 16 vCPUs (AMD EPYC).", "single points with a core hole in r²SCAN, then LAK, then HSE06, in VASP, 3 runs (181 atoms): 3,361 to 4,991 s each on 16 vCPUs (AMD EPYC, Intel Xeon).", "LAK ground state, with core levels and field gradients, in VASP (181 atoms): 566 s on 16 vCPUs (AMD EPYC).", "HSE06 ground state, with core levels and field gradients, in VASP (181 atoms): 3,906 s on 16 vCPUs (AMD EPYC)."]}